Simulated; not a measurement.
{"formula": "Sc4HfIn5", "space_group": "P4/mmm", "property": "magnetic ground state among collinear orders", "method": {"name": "r²SCAN", "program": "dft", "known_error": "On metals with no moment on V to Ni or in an f shell in our tests, it told rightly whether a magnet has a net moment or is an antiferromagnet in 4 of 7, gave moments to 7 of 18 that have no magnetic order, and made weak magnets' moments several times too large. Its competing phases and elements may have used any of our builds. Put on one zero, their energies agreed within 0.13 meV per atom in nine of ten, but about one magnetic run in fifty ended in another state."}, "notes": ["The moments are spins alone, and a site's is that within a sphere whose radius is about 0.4 of its atom's shortest bond.", "A label such as Sc1 counts that element's sites, in the structure's order.", "The values with spin–orbit coupling rest on a further run, with no atom moved and the spins started along c. All the others leave it out.", "r²SCAN can give a metal moments that are too large, or that the real one lacks, and can choose the wrong order."], "caution": "Some of these results are doubtful; see the notes after them.", "values": {"magnetic_order": "antiferromagnetic", "kind_of_order_is_decided_in_this_method": false, "net_moment_μB_per_formula_unit": 0.0, "site_moments_μB": {"Sc1": [0.42, -0.42], "Sc2": [0.4, -0.4]}, "with_spin_orbit": {"sizes_of_spin_moments_μB": {"Sc": 0.42}}, "without_it_on_the_same_k_points": {"sizes_of_spin_moments_μB": {"Sc": 0.42}}, "list_of_orders": [{"order": "the ground state's order (spins opposed in all of the Sc1–Sc2 pairs at 4.42 Å, all of the Sc2–Sc2 pairs at 4.42 Å and all of the Sc1–Sc1 pairs at 8.77 Å)", "energy_meV_per_magnetic_atom": -4.5}, {"order": "spins opposed in all of the Sc1–Sc2 pairs at 4.42 Å, all of the Sc2–Sc2 pairs at 4.42 Å and none of the Sc1–Sc1 pairs at 8.77 Å", "energy_meV_per_magnetic_atom": -3.2}, {"order": "spins opposed in all of the Sc1–Sc2 pairs at 4.42 Å, none of the Sc2–Sc2 pairs at 4.42 Å and all of the Sc1–Sc1 pairs at 8.77 Å", "energy_meV_per_magnetic_atom": -2.1}, {"order": "parallel spins", "energy_meV_per_magnetic_atom": 0}]}, "structure": {"cell": {"a": 3.167, "c": 21.963}, "sites": [["Sc", "2g", 0, 0, 0.1988], ["Sc", "2g", 0, 0, 0.3997], ["Hf", "1a", 0, 0, 0], ["In", "1d", 0.5, 0.5, 0.5], ["In", "2h", 0.5, 0.5, 0.0991], ["In", "2h", 0.5, 0.5, 0.2996]], "relaxed_in": "r²SCAN", "starting_structure": "a calculated one from the Alexandria database"}, "ground_state": {"method": "r²SCAN", "program": "dft", "energy_above_hull_meV_per_atom": 1}, "notes_on_the_results": {"notes": ["By their coarse meshes of k-points, the list's energies can be several meV off.", "The magnetic order is undecided, since the lowest states are too close to rank with confidence. One of them has a net moment of 1.0 μB per formula unit, and the values are for another. Spins are parallel out to 3.17 Å, and opposed in all of the Sc2–Sc2 pairs at 4.41 Å and in all of the Sc1–Sc2 pairs at 4.41 Å. The spins form alternating (001) layers, 4.4 to 8.7 Å apart.", "This is the lowest state found from 28 collinear starts. The list's distances and energies, per Sc, are from rougher runs with fewer k-points, on the structure relaxed from parallel spins. With the two compared states relaxed and with the full k-points, this state lies 4.4 meV per Sc below parallel spins. The list leaves out further states, from −1.9 up."]}}